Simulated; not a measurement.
{"material": "amorphous Zn₀.₉Ta₀.₁O₁.₁₅ on 4H-SiC", "family": "amorphous insulators on GaN and silicon carbide", "design": {"channel": "4H-SiC", "host": "Zn", "guest": "Ta", "share": 0.1, "nitrogen": 0}, "what": "one periodic stack of amorphous Zn₀.₉Ta₀.₁O₁.₁₅ and 4H-SiC(0001), with two interfaces", "formula": "Ta6Zn51C120H24O78Si120", "method": "Quenched from the melt with the learned potential PET-MAD, and partly relaxed in r²SCAN with the channel's inner planes held. The barriers use this stack's line-up, HSE06 edges for the channel, and dielectric-dependent PBE0 edges for the vibrating glass. The channel is two mirrored halves, whose backs are capped with hydrogen and face each other across a gap.", "check_against_measurements": {"summary": "Barriers for holes were compared with 18 photoemission values from three groups, mostly of simple oxides on GaN. A change of insulator within one group's values was 0.63 eV off, against 1.03 eV for predicting no change, but among the metal oxides alone it was hardly better than predicting no change. Barriers for electrons failed the same check (1.6 eV off, no better than no change), and oxynitrides, the interface's own dipole and the other properties are unchecked.", "properties": {"barrier for holes": {"bar": "missed, with an error in a change of 0.63 eV, where 0.5 was allowed and predicting no change gives 1.03", "least_change_taken_as_resolved": "0.65 eV"}}, "failed": {"barrier for electrons": "an error in a change of 1.63 eV, against a bar of 0.50 and 1.60 for predicting no change"}}, "known_limit": "Against 12 measured cases on GaN and SiC, ten of this method's conduction edges were within about 0.8 eV, as often high as low. MgO's was about 3 eV too low, and that of an oxide of Al and Ti 1.5 eV too high. So a change in the barrier for electrons between insulators was no better than predicting none.", "caveats": ["By our own rule, a cell is partly crystallised if its cations' strongest Bragg peak is over half a perfect crystal's. Glassy ones have 0.15 to 0.4 of it, and some lie between.", "The hybrid's gaps of these glasses can miss those of real films by about 2 eV either way. Silica's is 9.9 eV against a measured 8.9 (Afanas'ev and Stesmans, 2000), and MgO's barriers on GaN are 2.3 eV for holes and 0.1 for electrons, against a measured 1.2 and 2.8 (Supardan and colleagues, 2019)."], "quench_ps": 15.0, "partly_crystallised": false, "strongest_bragg_peak_of_the_cations": 0.412, "barriers_ev": {"electrons": -1.116, "holes": 1.541}, "r2scan_gap_at_one_k_point_ev": 2.09, "largest_force_left_ev_angstrom": 0.083, "structure_from_learned_potential": {"lattice_angstrom": [[9.228, 5.328, 0.0], [-9.228, 5.328, 0.0], [0.0, 0.0, 45.496]], "sites_fractional": [["Si", 0.9987, 0.5009, 0.6011], ["Si", 0.1679, 0.8383, 0.6035], ["Si", 0.0012, 0.0033, 0.6019], ["Si", 0.1694, 0.3391, 0.6024], ["Si", 0.3342, 0.6695, 0.6022], ["Si", 0.3334, 0.1696, 0.6027], ["Si", 0.5034, 0.5038, 0.6033], ["Si", 0.6657, 0.8375, 0.6011], ["Si", 0.4989, 0.0044, 0.6031], ["Si", 0.6697, 0.3387, 0.6021], ["Si", 0.8334, 0.6729, 0.602], ["Si", 0.8331, 0.1681, 0.6025], ["C", 0.167, 0.6701, 0.5891], ["C", 0.3329, 0.0025, 0.5889], ["C", 0.1677, 0.1706, 0.5889], ["C", 0.3364, 0.5037, 0.5887], ["C", 0.4991, 0.8379, 0.5886], ["C", 0.5012, 0.3361, 0.5891], ["C", 0.6671, 0.6705, 0.5882], ["C", 0.8341, 0.0027, 0.5882], ["C", 0.6671, 0.1696, 0.589], ["C", 0.8338, 0.5052, 0.5884], ["C", 0.0019, 0.8368, 0.5887], ["C", 0.9999, 0.3346, 0.5884], ["Si", 0.1668, 0.6675, 0.5473], ["Si", 0.3331, 0.0001, 0.5473], ["Si", 0.1669, 0.1674, 0.5472], ["Si", 0.334, 0.5005, 0.5472], ["Si", 0.4996, 0.8342, 0.547], ["Si", 0.5, 0.3338, 0.5473], ["Si", 0.6666, 0.6671, 0.5469], ["Si", 0.8336, 0.0005, 0.5469], ["Si", 0.6665, 0.167, 0.5472], ["Si", 0.8332, 0.5009, 0.5469], ["Si", 0.0005, 0.8338, 0.5471], ["Si", 0.9999, 0.3332, 0.547], ["C", 0.1667, 0.5, 0.5333], ["C", 0.3333, 0.8333, 0.5333], ["C", 0.1667, 1.0, 0.5333], ["C", 0.3333, 0.3333, 0.5333], ["C", 0.5, 0.6667, 0.5333], ["C", 0.5, 0.1667, 0.5333], ["C", 0.6667, 0.5, 0.5333], ["C", 0.8333, 0.8333, 0.5333], ["C", 0.6667, 1.0, 0.5333], ["C", 0.8333, 0.3333, 0.5333], ["C", 0.0, 0.6667, 0.5333], ["C", 0.0, 0.1667, 0.5333], ["Si", 0.1667, 0.5, 0.4917], ["Si", 0.3333, 0.8333, 0.4917], ["Si", 0.1667, 1.0, 0.4917], ["Si", 0.3333, 0.3333, 0.4917], ["Si", 0.5, 0.6667, 0.4917], ["Si", 0.5, 0.1667, 0.4917], ["Si", 0.6667, 0.5, 0.4917], ["Si", 0.8333, 0.8333, 0.4917], ["Si", 0.6667, 1.0, 0.4917], ["Si", 0.8333, 0.3333, 0.4917], ["Si", 0.0, 0.6667, 0.4917], ["Si", 0.0, 0.1667, 0.4917], ["C", 0.1667, 0.6667, 0.4778], ["C", 0.3333, 0.0, 0.4778], ["C", 0.1667, 0.1667, 0.4778], ["C", 0.3333, 0.5, 0.4778], ["C", 0.5, 0.8333, 0.4778], ["C", 0.5, 0.3333, 0.4778], ["C", 0.6667, 0.6667, 0.4778], ["C", 0.8333, 0.0, 0.4778], ["C", 0.6667, 0.1667, 0.4778], ["C", 0.8333, 0.5, 0.4778], ["C", 0.0, 0.8333, 0.4778], ["C", 0.0, 0.3333, 0.4778], ["Si", 0.1667, 0.6667, 0.4363], ["Si", 0.3333, 0.0, 0.4363], ["Si", 0.1667, 0.1667, 0.4363], ["Si", 0.3333, 0.5, 0.4363], ["Si", 0.5, 0.8333, 0.4363], ["Si", 0.5, 0.3333, 0.4363], ["Si", 0.6667, 0.6667, 0.4363], ["Si", 0.8333, 0.0, 0.4363], ["Si", 0.6667, 0.1667, 0.4363], ["Si", 0.8333, 0.5, 0.4363], ["Si", 0.0, 0.8333, 0.4363], ["Si", 0.0, 0.3333, 0.4363], ["C", 1.0, 0.5, 0.4226], ["C", 0.1667, 0.8333, 0.4226], ["C", 0.0, 0.0, 0.4226], ["C", 0.1667, 0.3333, 0.4226], ["C", 0.3333, 0.6667, 0.4226], ["C", 0.3333, 0.1667, 0.4226], ["C", 0.5, 0.5, 0.4226], ["C", 0.6667, 0.8333, 0.4226], ["C", 0.5, 1.0, 0.4226], ["C", 0.6667, 0.3333, 0.4226], ["C", 0.8333, 0.6667, 0.4226], ["C", 0.8333, 0.1667, 0.4226], ["Si", 1.0, 0.5, 0.381], ["Si", 0.1667, 0.8333, 0.381], ["Si", 0.0, 0.0, 0.381], ["Si", 0.1667, 0.3333, 0.381], ["Si", 0.3333, 0.6667, 0.381], ["Si", 0.3333, 0.1667, 0.381], ["Si", 0.5, 0.5, 0.381], ["Si", 0.6667, 0.8333, 0.381], ["Si", 0.5, 1.0, 0.381], ["Si", 0.6667, 0.3333, 0.381], ["Si", 0.8333, 0.6667, 0.381], ["Si", 0.8333, 0.1667, 0.381], ["C", 0.1667, 0.6667, 0.3671], ["C", 0.3333, 0.0, 0.3671], ["C", 0.1667, 0.1667, 0.3671], ["C", 0.3333, 0.5, 0.3671], ["C", 0.5, 0.8333, 0.3671], ["C", 0.5, 0.3333, 0.3671], ["C", 0.6667, 0.6667, 0.3671], ["C", 0.8333, 0.0, 0.3671], ["C", 0.6667, 0.1667, 0.3671], ["C", 0.8333, 0.5, 0.3671], ["C", 0.0, 0.8333, 0.3671], ["C", 0.0, 0.3333, 0.3671], ["H", 0.1667, 0.6667, 0.3436], ["H", 0.3333, 0.0, 0.3436], ["H", 0.1667, 0.1667, 0.3436], ["H", 0.3333, 0.5, 0.3436], ["H", 0.5, 0.8333, 0.3436], ["H", 0.5, 0.3333, 0.3436], ["H", 0.6667, 0.6667, 0.3436], ["H", 0.8333, 0.0, 0.3436], ["H", 0.6667, 0.1667, 0.3436], ["H", 0.8333, 0.5, 0.3436], ["H", 0.0, 0.8333, 0.3436], ["H", 0.0, 0.3333, 0.3436], ["Si", 0.0011, 0.5031, 0.9998], ["Si", 0.1697, 0.8389, 0.9988], ["Si", 0.0026, 0.0053, 0.9997], ["Si", 0.1655, 0.3343, 0.0005], ["Si", 0.3325, 0.6683, 0.9986], ["Si", 0.3334, 0.1714, 0.0004], ["Si", 0.5018, 0.5065, 0.9998], ["Si", 0.6689, 0.8379, 0.0008], ["Si", 0.4994, 0.0022, 0.0003], ["Si", 0.6653, 0.3347, 0.9995], ["Si", 0.836, 0.6698, 0.9998], ["Si", 0.8335, 0.1701, 0.0013], ["C", 0.1675, 0.6708, 0.013], ["C", 0.3337, 0.0042, 0.0135], ["C", 0.1675, 0.1695, 0.0143], ["C", 0.3333, 0.5027, 0.0133], ["C", 0.4991, 0.8344, 0.0136], ["C", 0.4999, 0.3375, 0.0135], ["C", 0.6694, 0.6701, 0.0138], ["C", 0.8361, 0.0038, 0.0143], ["C", 0.6655, 0.1687, 0.0142], ["C", 0.8339, 0.502, 0.0134], ["C", 0.002, 0.837, 0.013], ["C", 0.001, 0.3374, 0.0142], ["Si", 0.1669, 0.6676, 0.0549], ["Si", 0.3332, 0.0006, 0.0552], ["Si", 0.1668, 0.167, 0.0556], ["Si", 0.3334, 0.5006, 0.055], ["Si", 0.4995, 0.8332, 0.0551], ["Si", 0.4999, 0.334, 0.0552], ["Si", 0.6672, 0.667, 0.0553], ["Si", 0.834, 0.0005, 0.0555], ["Si", 0.6663, 0.167, 0.0554], ["Si", 0.8334, 0.5002, 0.0551], ["Si", 0.0004, 0.8339, 0.0549], ["Si", 0.0003, 0.3343, 0.0555], ["C", 0.1667, 0.5, 0.0691], ["C", 0.3333, 0.8333, 0.0691], ["C", 0.1667, 1.0, 0.0691], ["C", 0.3333, 0.3333, 0.0691], ["C", 0.5, 0.6667, 0.0691], ["C", 0.5, 0.1667, 0.0691], ["C", 0.6667, 0.5, 0.0691], ["C", 0.8333, 0.8333, 0.0691], ["C", 0.6667, 1.0, 0.0691], ["C", 0.8333, 0.3333, 0.0691], ["C", 0.0, 0.6667, 0.0691], ["C", 0.0, 0.1667, 0.0691], ["Si", 0.1667, 0.5, 0.1107], ["Si", 0.3333, 0.8333, 0.1107], ["Si", 0.1667, 1.0, 0.1107], ["Si", 0.3333, 0.3333, 0.1107], ["Si", 0.5, 0.6667, 0.1107], ["Si", 0.5, 0.1667, 0.1107], ["Si", 0.6667, 0.5, 0.1107], ["Si", 0.8333, 0.8333, 0.1107], ["Si", 0.6667, 1.0, 0.1107], ["Si", 0.8333, 0.3333, 0.1107], ["Si", 0.0, 0.6667, 0.1107], ["Si", 0.0, 0.1667, 0.1107], ["C", 0.1667, 0.6667, 0.1245], ["C", 0.3333, 0.0, 0.1245], ["C", 0.1667, 0.1667, 0.1245], ["C", 0.3333, 0.5, 0.1245], ["C", 0.5, 0.8333, 0.1245], ["C", 0.5, 0.3333, 0.1245], ["C", 0.6667, 0.6667, 0.1245], ["C", 0.8333, 0.0, 0.1245], ["C", 0.6667, 0.1667, 0.1245], ["C", 0.8333, 0.5, 0.1245], ["C", 0.0, 0.8333, 0.1245], ["C", 0.0, 0.3333, 0.1245], ["Si", 0.1667, 0.6667, 0.166], ["Si", 0.3333, 0.0, 0.166], ["Si", 0.1667, 0.1667, 0.166], ["Si", 0.3333, 0.5, 0.166], ["Si", 0.5, 0.8333, 0.166], ["Si", 0.5, 0.3333, 0.166], ["Si", 0.6667, 0.6667, 0.166], ["Si", 0.8333, 0.0, 0.166], ["Si", 0.6667, 0.1667, 0.166], ["Si", 0.8333, 0.5, 0.166], ["Si", 0.0, 0.8333, 0.166], ["Si", 0.0, 0.3333, 0.166], ["C", 1.0, 0.5, 0.1797], ["C", 0.1667, 0.8333, 0.1797], ["C", 0.0, 0.0, 0.1797], ["C", 0.1667, 0.3333, 0.1797], ["C", 0.3333, 0.6667, 0.1797], ["C", 0.3333, 0.1667, 0.1797], ["C", 0.5, 0.5, 0.1797], ["C", 0.6667, 0.8333, 0.1797], ["C", 0.5, 1.0, 0.1797], ["C", 0.6667, 0.3333, 0.1797], ["C", 0.8333, 0.6667, 0.1797], ["C", 0.8333, 0.1667, 0.1797], ["Si", 1.0, 0.5, 0.2214], ["Si", 0.1667, 0.8333, 0.2214], ["Si", 0.0, 0.0, 0.2214], ["Si", 0.1667, 0.3333, 0.2214], ["Si", 0.3333, 0.6667, 0.2214], ["Si", 0.3333, 0.1667, 0.2214], ["Si", 0.5, 0.5, 0.2214], ["Si", 0.6667, 0.8333, 0.2214], ["Si", 0.5, 1.0, 0.2214], ["Si", 0.6667, 0.3333, 0.2214], ["Si", 0.8333, 0.6667, 0.2214], ["Si", 0.8333, 0.1667, 0.2214], ["C", 0.1667, 0.6667, 0.2352], ["C", 0.3333, 0.0, 0.2352], ["C", 0.1667, 0.1667, 0.2352], ["C", 0.3333, 0.5, 0.2352], ["C", 0.5, 0.8333, 0.2352], ["C", 0.5, 0.3333, 0.2352], ["C", 0.6667, 0.6667, 0.2352], ["C", 0.8333, 0.0, 0.2352], ["C", 0.6667, 0.1667, 0.2352], ["C", 0.8333, 0.5, 0.2352], ["C", 0.0, 0.8333, 0.2352], ["C", 0.0, 0.3333, 0.2352], ["H", 0.1667, 0.6667, 0.2587], ["H", 0.3333, 0.0, 0.2587], ["H", 0.1667, 0.1667, 0.2587], ["H", 0.3333, 0.5, 0.2587], ["H", 0.5, 0.8333, 0.2587], ["H", 0.5, 0.3333, 0.2587], ["H", 0.6667, 0.6667, 0.2587], ["H", 0.8333, 0.0, 0.2587], ["H", 0.6667, 0.1667, 0.2587], ["H", 0.8333, 0.5, 0.2587], ["H", 0.0, 0.8333, 0.2587], ["H", 0.0, 0.3333, 0.2587], ["Zn", 0.1, 0.1354, 0.7748], ["Zn", 0.6537, 0.28, 0.9004], ["Ta", 0.5418, 0.5988, 0.8224], ["O", 0.3717, 0.5665, 0.8451], ["O", 0.429, 0.7328, 0.7428], ["O", 0.1757, 0.6562, 0.6852], ["O", 0.0267, 0.7378, 0.7939], ["O", 0.9351, 0.9505, 0.7888], ["O", 0.9929, 0.3216, 0.6883], ["O", 0.4959, 0.0009, 0.9644], ["O", 0.8292, 0.1693, 0.9659], ["O", 0.3567, 0.9235, 0.7821], ["O", 0.0917, 0.2857, 0.7976], ["Zn", 0.3875, 0.7579, 0.7841], ["Zn", 0.8276, 0.846, 0.6576], ["Ta", 0.6961, 0.8605, 0.8888], ["Zn", 0.7253, 0.5982, 0.881], ["O", 0.2495, 0.1181, 0.7573], ["O", 0.2037, 0.2533, 0.8573], ["O", 0.8715, 0.5742, 0.8591], ["Zn", 0.8118, 0.0226, 0.7705], ["O", 0.5132, 0.3354, 0.6926], ["Zn", 0.6734, 0.9504, 0.8291], ["Zn", 0.9656, 0.3146, 0.9402], ["Zn", 0.5067, 0.1699, 0.7149], ["O", 0.8406, 0.6721, 0.9631], ["O", 0.1615, 0.0188, 0.9141], ["O", 0.8345, 0.5772, 0.7544], ["Zn", 0.9626, 0.984, 0.7155], ["O", 0.8556, 0.4296, 0.8031], ["O", 0.0353, 0.2114, 0.9122], ["O", 0.9661, 0.1383, 0.7414], ["O", 0.8299, 0.8087, 0.9088], ["O", 0.6779, 0.3471, 0.6384], ["Zn", 0.2483, 0.6242, 0.7211], ["Zn", 0.9083, 0.2799, 0.8147], ["Zn", 0.6657, 0.0241, 0.6645], ["Zn", 0.116, 0.2807, 0.7146], ["O", 0.6657, 0.4686, 0.9131], ["O", 0.6668, 0.0077, 0.7403], ["O", 0.3945, 0.1296, 0.8253], ["Zn", 0.6623, 0.0063, 0.9466], ["O", 0.3202, 0.6588, 0.9626], ["O", 0.0213, 0.0173, 0.9636], ["O", 0.7347, 0.0347, 0.9083], ["O", 0.8314, 0.1637, 0.6387], ["Zn", 0.8462, 0.2007, 0.878], ["O", 0.7366, 0.1027, 0.7997], ["O", 0.5685, 0.444, 0.8441], ["O", 0.0006, 0.502, 0.9632], ["Zn", 0.5025, 0.3561, 0.9403], ["Zn", 0.9199, 0.7287, 0.8322], ["Zn", 0.8371, 0.2189, 0.7221], ["O", 0.1667, 0.843, 0.6403], ["O", 0.1129, 0.1286, 0.6901], ["O", 0.8434, 0.0256, 0.8574], ["O", 0.5083, 0.858, 0.6869], ["Zn", 0.8382, 0.3536, 0.6684], ["O", 0.682, 0.725, 0.8563], ["O", 0.1939, 0.5772, 0.7902], ["O", 0.5582, 0.2159, 0.7569], ["O", 0.552, 0.6345, 0.6974], ["Zn", 0.4979, 0.6733, 0.6584], ["O", 0.1533, 0.3197, 0.9647], ["O", 0.2902, 0.8512, 0.8584], ["O", 0.4278, 0.4648, 0.7932], ["O", 0.3299, 0.1768, 0.9635], ["O", 0.3348, 0.6686, 0.6382], ["Zn", 0.3846, 0.2719, 0.8482], ["Zn", 0.0107, 0.1794, 0.6591], ["Zn", 0.1479, 0.8692, 0.8825], ["Zn", 0.9969, 0.8313, 0.9352], ["O", 0.3202, 0.9968, 0.6996], ["O", 0.1691, 0.3466, 0.6383], ["Zn", 0.5642, 0.0462, 0.7734], ["Zn", 0.0351, 0.0647, 0.8511], ["Zn", 0.3536, 0.0191, 0.9393], ["O", 0.8496, 0.542, 0.6852], ["O", 0.4656, 0.1119, 0.9051], ["O", 0.8678, 0.3665, 0.91], ["O", 0.8349, 0.6827, 0.6385], ["Ta", 0.5991, 0.8177, 0.7191], ["O", 0.9314, 0.3949, 0.7502], ["O", 0.5434, 0.7128, 0.9114], ["O", 0.6805, 0.1875, 0.6917], ["O", 0.5082, 0.5211, 0.9635], ["O", 0.662, 0.8413, 0.6372], ["O", 0.2259, 0.5651, 0.9017], ["O", 0.6739, 0.8444, 0.9653], ["Zn", 0.1846, 0.3763, 0.8873], ["O", 0.6589, 0.3394, 0.9639], ["O", 0.9995, 0.8451, 0.7346], ["Zn", 0.7272, 0.3951, 0.8384], ["Zn", 0.663, 0.5015, 0.6662], ["O", 0.2761, 0.4476, 0.7303], ["Zn", 0.17, 0.6675, 0.9387], ["Ta", 0.1603, 0.1738, 0.9349], ["O", 0.7861, 0.9198, 0.6928], ["Zn", 0.0084, 0.6678, 0.6586], ["O", 0.3363, 0.1679, 0.6386], ["Ta", 0.0228, 0.5676, 0.7753], ["Zn", 0.2081, 0.045, 0.6695], ["O", 0.1781, 0.8472, 0.9623], ["Zn", 0.7378, 0.3738, 0.7649], ["O", 0.6788, 0.2181, 0.8597], ["Zn", 0.373, 0.5574, 0.9325], ["O", 0.4964, 0.0125, 0.6395], ["Zn", 0.6817, 0.694, 0.9422], ["O", 0.9998, 0.0031, 0.6381], ["O", 0.5499, 0.8838, 0.8644], ["O", 0.0757, 0.9122, 0.8459], ["Zn", 0.3979, 0.1747, 0.7851], ["O", 0.1302, 0.6935, 0.7425], ["Zn", 0.4289, 0.434, 0.71], ["Zn", 0.2467, 0.9193, 0.8206], ["O", 0.3271, 0.346, 0.9192], ["Zn", 0.4845, 0.0345, 0.8666], ["Zn", 0.1556, 0.4979, 0.6605], ["Zn", 0.3309, 0.8501, 0.6708], ["Ta", 0.8587, 0.7627, 0.7706], ["Zn", 0.9994, 0.5266, 0.8824], ["O", 0.0553, 0.7038, 0.9101], ["O", 0.0097, 0.3709, 0.8543], ["Zn", 0.1889, 0.4057, 0.8319], ["Zn", 0.2204, 0.9304, 0.7413], ["O", 0.5178, 0.5149, 0.6391], ["O", 0.5556, 0.7747, 0.805], ["Zn", 0.9571, 0.6504, 0.7175], ["O", 0.7427, 0.6597, 0.804], ["Zn", 0.3513, 0.7093, 0.8701], ["Zn", 0.2566, 0.4358, 0.773], ["Zn", 0.8279, 0.4929, 0.9404], ["O", 0.7189, 0.7784, 0.7485], ["O", 0.9929, 0.4969, 0.6372], ["Zn", 0.5093, 0.1954, 0.6593]]}, "structure_after_r2scan": {"lattice_angstrom": [[9.228, 5.328, 0.0], [-9.228, 5.328, 0.0], [0.0, 0.0, 45.496]], "sites_fractional": [["Si", 0.9983, 0.4968, 0.6012], ["Si", 0.1668, 0.8345, 0.6037], ["Si", 0.9997, 0.9998, 0.6014], ["Si", 0.169, 0.3352, 0.6022], ["Si", 0.3338, 0.6664, 0.6023], ["Si", 0.3313, 0.1656, 0.6026], ["Si", 0.5029, 0.4994, 0.6029], ["Si", 0.6657, 0.8346, 0.6011], ["Si", 0.498, 0.0011, 0.6031], ["Si", 0.669, 0.3348, 0.6023], ["Si", 0.8325, 0.6684, 0.6019], ["Si", 0.8327, 0.1651, 0.6025], ["C", 0.1662, 0.667, 0.5894], ["C", 0.3319, 0.9991, 0.589], ["C", 0.1666, 0.1673, 0.5887], ["C", 0.3359, 0.5009, 0.5888], ["C", 0.4988, 0.835, 0.5888], ["C", 0.5002, 0.3321, 0.5891], ["C", 0.6667, 0.6676, 0.5882], ["C", 0.8331, 0.0, 0.5881], ["C", 0.6665, 0.1666, 0.5891], ["C", 0.8334, 0.5015, 0.5885], ["C", 0.001, 0.8334, 0.5887], ["C", 0.9996, 0.3316, 0.5884], ["Si", 0.1667, 0.6671, 0.5474], ["Si", 0.3328, 0.9994, 0.5473], ["Si", 0.1667, 0.1669, 0.5471], ["Si", 0.334, 0.5001, 0.5472], ["Si", 0.4996, 0.8338, 0.5471], ["Si", 0.4999, 0.333, 0.5473], ["Si", 0.6666, 0.6667, 0.5469], ["Si", 0.8333, 0.0001, 0.5468], ["Si", 0.6664, 0.1664, 0.5473], ["Si", 0.8331, 0.5003, 0.547], ["Si", 0.0004, 0.8332, 0.5471], ["Si", 0.9997, 0.3326, 0.547], ["C", 0.1667, 0.5, 0.5333], ["C", 0.3333, 0.8333, 0.5333], ["C", 0.1667, 1.0, 0.5333], ["C", 0.3333, 0.3333, 0.5333], ["C", 0.5, 0.6667, 0.5333], ["C", 0.5, 0.1667, 0.5333], ["C", 0.6667, 0.5, 0.5333], ["C", 0.8333, 0.8333, 0.5333], ["C", 0.6667, 1.0, 0.5333], ["C", 0.8333, 0.3333, 0.5333], ["C", 0.0, 0.6667, 0.5333], ["C", 0.0, 0.1667, 0.5333], ["Si", 0.1667, 0.5, 0.4917], ["Si", 0.3333, 0.8333, 0.4917], ["Si", 0.1667, 1.0, 0.4917], ["Si", 0.3333, 0.3333, 0.4917], ["Si", 0.5, 0.6667, 0.4917], ["Si", 0.5, 0.1667, 0.4917], ["Si", 0.6667, 0.5, 0.4917], ["Si", 0.8333, 0.8333, 0.4917], ["Si", 0.6667, 1.0, 0.4917], ["Si", 0.8333, 0.3333, 0.4917], ["Si", 0.0, 0.6667, 0.4917], ["Si", 0.0, 0.1667, 0.4917], ["C", 0.1667, 0.6667, 0.4778], ["C", 0.3333, 0.0, 0.4778], ["C", 0.1667, 0.1667, 0.4778], ["C", 0.3333, 0.5, 0.4778], ["C", 0.5, 0.8333, 0.4778], ["C", 0.5, 0.3333, 0.4778], ["C", 0.6667, 0.6667, 0.4778], ["C", 0.8333, 0.0, 0.4778], ["C", 0.6667, 0.1667, 0.4778], ["C", 0.8333, 0.5, 0.4778], ["C", 0.0, 0.8333, 0.4778], ["C", 0.0, 0.3333, 0.4778], ["Si", 0.1667, 0.6667, 0.4363], ["Si", 0.3333, 0.0, 0.4363], ["Si", 0.1667, 0.1667, 0.4363], ["Si", 0.3333, 0.5, 0.4363], ["Si", 0.5, 0.8333, 0.4363], ["Si", 0.5, 0.3333, 0.4363], ["Si", 0.6667, 0.6667, 0.4363], ["Si", 0.8333, 0.0, 0.4363], ["Si", 0.6667, 0.1667, 0.4363], ["Si", 0.8333, 0.5, 0.4363], ["Si", 0.0, 0.8333, 0.4363], ["Si", 0.0, 0.3333, 0.4363], ["C", 1.0, 0.5, 0.4226], ["C", 0.1667, 0.8333, 0.4226], ["C", 0.0, 0.0, 0.4226], ["C", 0.1667, 0.3333, 0.4226], ["C", 0.3333, 0.6667, 0.4226], ["C", 0.3333, 0.1667, 0.4226], ["C", 0.5, 0.5, 0.4226], ["C", 0.6667, 0.8333, 0.4226], ["C", 0.5, 1.0, 0.4226], ["C", 0.6667, 0.3333, 0.4226], ["C", 0.8333, 0.6667, 0.4226], ["C", 0.8333, 0.1667, 0.4226], ["Si", 1.0, 0.5, 0.381], ["Si", 0.1667, 0.8333, 0.381], ["Si", 0.0, 0.0, 0.381], ["Si", 0.1667, 0.3333, 0.381], ["Si", 0.3333, 0.6667, 0.381], ["Si", 0.3333, 0.1667, 0.381], ["Si", 0.5, 0.5, 0.381], ["Si", 0.6667, 0.8333, 0.381], ["Si", 0.5, 1.0, 0.381], ["Si", 0.6667, 0.3333, 0.381], ["Si", 0.8333, 0.6667, 0.381], ["Si", 0.8333, 0.1667, 0.381], ["C", 0.1667, 0.6667, 0.3671], ["C", 0.3333, 0.0, 0.3671], ["C", 0.1667, 0.1667, 0.3671], ["C", 0.3333, 0.5, 0.3671], ["C", 0.5, 0.8333, 0.3671], ["C", 0.5, 0.3333, 0.3671], ["C", 0.6667, 0.6667, 0.3671], ["C", 0.8333, 0.0, 0.3671], ["C", 0.6667, 0.1667, 0.3671], ["C", 0.8333, 0.5, 0.3671], ["C", 0.0, 0.8333, 0.3671], ["C", 0.0, 0.3333, 0.3671], ["H", 0.1667, 0.6667, 0.3436], ["H", 0.3333, 0.0, 0.3436], ["H", 0.1667, 0.1667, 0.3436], ["H", 0.3333, 0.5, 0.3436], ["H", 0.5, 0.8333, 0.3436], ["H", 0.5, 0.3333, 0.3436], ["H", 0.6667, 0.6667, 0.3436], ["H", 0.8333, 0.0, 0.3436], ["H", 0.6667, 0.1667, 0.3436], ["H", 0.8333, 0.5, 0.3436], ["H", 0.0, 0.8333, 0.3436], ["H", 0.0, 0.3333, 0.3436], ["Si", 0.9993, 0.4988, 0.0001], ["Si", 0.1683, 0.8352, 0.9991], ["Si", 0.0009, 0.0012, 0.0001], ["Si", 0.1641, 0.3303, 0.0001], ["Si", 0.3317, 0.6642, 0.9987], ["Si", 0.3323, 0.1669, 0.0003], ["Si", 0.5004, 0.5016, 0.0], ["Si", 0.6677, 0.8338, 0.0008], ["Si", 0.4988, 0.9986, 0.0002], ["Si", 0.6634, 0.3302, 0.0001], ["Si", 0.8348, 0.6654, 0.9997], ["Si", 0.8317, 0.1659, 0.0012], ["C", 0.1666, 0.6672, 0.0129], ["C", 0.3331, 0.0006, 0.0135], ["C", 0.1667, 0.1663, 0.0142], ["C", 0.3321, 0.4988, 0.0131], ["C", 0.4983, 0.8311, 0.0135], ["C", 0.4983, 0.3335, 0.0136], ["C", 0.6682, 0.6663, 0.0137], ["C", 0.8346, 0.0002, 0.0142], ["C", 0.6646, 0.165, 0.0143], ["C", 0.8326, 0.4983, 0.0135], ["C", 0.0005, 0.8333, 0.013], ["C", 0.9999, 0.3335, 0.014], ["Si", 0.1668, 0.6669, 0.0549], ["Si", 0.3332, 0.0001, 0.0552], ["Si", 0.1667, 0.1667, 0.0554], ["Si", 0.333, 0.4998, 0.055], ["Si", 0.4993, 0.8326, 0.0551], ["Si", 0.4994, 0.3332, 0.0552], ["Si", 0.6671, 0.6665, 0.0552], ["Si", 0.8338, 1.0, 0.0555], ["Si", 0.6661, 0.1662, 0.0554], ["Si", 0.8332, 0.4996, 0.0551], ["Si", 0.0, 0.8332, 0.055], ["Si", 0.0, 0.3335, 0.0554], ["C", 0.1667, 0.5, 0.0691], ["C", 0.3333, 0.8333, 0.0691], ["C", 0.1667, 1.0, 0.0691], ["C", 0.3333, 0.3333, 0.0691], ["C", 0.5, 0.6667, 0.0691], ["C", 0.5, 0.1667, 0.0691], ["C", 0.6667, 0.5, 0.0691], ["C", 0.8333, 0.8333, 0.0691], ["C", 0.6667, 1.0, 0.0691], ["C", 0.8333, 0.3333, 0.0691], ["C", 0.0, 0.6667, 0.0691], ["C", 0.0, 0.1667, 0.0691], ["Si", 0.1667, 0.5, 0.1107], ["Si", 0.3333, 0.8333, 0.1107], ["Si", 0.1667, 1.0, 0.1107], ["Si", 0.3333, 0.3333, 0.1107], ["Si", 0.5, 0.6667, 0.1107], ["Si", 0.5, 0.1667, 0.1107], ["Si", 0.6667, 0.5, 0.1107], ["Si", 0.8333, 0.8333, 0.1107], ["Si", 0.6667, 1.0, 0.1107], ["Si", 0.8333, 0.3333, 0.1107], ["Si", 0.0, 0.6667, 0.1107], ["Si", 0.0, 0.1667, 0.1107], ["C", 0.1667, 0.6667, 0.1245], ["C", 0.3333, 0.0, 0.1245], ["C", 0.1667, 0.1667, 0.1245], ["C", 0.3333, 0.5, 0.1245], ["C", 0.5, 0.8333, 0.1245], ["C", 0.5, 0.3333, 0.1245], ["C", 0.6667, 0.6667, 0.1245], ["C", 0.8333, 0.0, 0.1245], ["C", 0.6667, 0.1667, 0.1245], ["C", 0.8333, 0.5, 0.1245], ["C", 0.0, 0.8333, 0.1245], ["C", 0.0, 0.3333, 0.1245], ["Si", 0.1667, 0.6667, 0.166], ["Si", 0.3333, 0.0, 0.166], ["Si", 0.1667, 0.1667, 0.166], ["Si", 0.3333, 0.5, 0.166], ["Si", 0.5, 0.8333, 0.166], ["Si", 0.5, 0.3333, 0.166], ["Si", 0.6667, 0.6667, 0.166], ["Si", 0.8333, 0.0, 0.166], ["Si", 0.6667, 0.1667, 0.166], ["Si", 0.8333, 0.5, 0.166], ["Si", 0.0, 0.8333, 0.166], ["Si", 0.0, 0.3333, 0.166], ["C", 1.0, 0.5, 0.1797], ["C", 0.1667, 0.8333, 0.1797], ["C", 0.0, 0.0, 0.1797], ["C", 0.1667, 0.3333, 0.1797], ["C", 0.3333, 0.6667, 0.1797], ["C", 0.3333, 0.1667, 0.1797], ["C", 0.5, 0.5, 0.1797], ["C", 0.6667, 0.8333, 0.1797], ["C", 0.5, 1.0, 0.1797], ["C", 0.6667, 0.3333, 0.1797], ["C", 0.8333, 0.6667, 0.1797], ["C", 0.8333, 0.1667, 0.1797], ["Si", 1.0, 0.5, 0.2214], ["Si", 0.1667, 0.8333, 0.2214], ["Si", 0.0, 0.0, 0.2214], ["Si", 0.1667, 0.3333, 0.2214], ["Si", 0.3333, 0.6667, 0.2214], ["Si", 0.3333, 0.1667, 0.2214], ["Si", 0.5, 0.5, 0.2214], ["Si", 0.6667, 0.8333, 0.2214], ["Si", 0.5, 1.0, 0.2214], ["Si", 0.6667, 0.3333, 0.2214], ["Si", 0.8333, 0.6667, 0.2214], ["Si", 0.8333, 0.1667, 0.2214], ["C", 0.1667, 0.6667, 0.2352], ["C", 0.3333, 0.0, 0.2352], ["C", 0.1667, 0.1667, 0.2352], ["C", 0.3333, 0.5, 0.2352], ["C", 0.5, 0.8333, 0.2352], ["C", 0.5, 0.3333, 0.2352], ["C", 0.6667, 0.6667, 0.2352], ["C", 0.8333, 0.0, 0.2352], ["C", 0.6667, 0.1667, 0.2352], ["C", 0.8333, 0.5, 0.2352], ["C", 0.0, 0.8333, 0.2352], ["C", 0.0, 0.3333, 0.2352], ["H", 0.1667, 0.6667, 0.2587], ["H", 0.3333, 0.0, 0.2587], ["H", 0.1667, 0.1667, 0.2587], ["H", 0.3333, 0.5, 0.2587], ["H", 0.5, 0.8333, 0.2587], ["H", 0.5, 0.3333, 0.2587], ["H", 0.6667, 0.6667, 0.2587], ["H", 0.8333, 0.0, 0.2587], ["H", 0.6667, 0.1667, 0.2587], ["H", 0.8333, 0.5, 0.2587], ["H", 0.0, 0.8333, 0.2587], ["H", 0.0, 0.3333, 0.2587], ["Zn", 0.0942, 0.0914, 0.7767], ["Zn", 0.6542, 0.2549, 0.9002], ["Ta", 0.5428, 0.5551, 0.8235], ["O", 0.3675, 0.5243, 0.8441], ["O", 0.4307, 0.7009, 0.7417], ["O", 0.1771, 0.6391, 0.6865], ["O", 0.0296, 0.7037, 0.7943], ["O", 0.9186, 0.9124, 0.7881], ["O", 0.0005, 0.3059, 0.6884], ["O", 0.4955, 0.9952, 0.9641], ["O", 0.8271, 0.1636, 0.9656], ["O", 0.3532, 0.8823, 0.7807], ["O", 0.0873, 0.2457, 0.798], ["Zn", 0.3906, 0.7218, 0.7833], ["Zn", 0.8292, 0.8378, 0.6572], ["Ta", 0.6884, 0.83, 0.8885], ["Zn", 0.7458, 0.5843, 0.8827], ["O", 0.2507, 0.0869, 0.7602], ["O", 0.2062, 0.2167, 0.8585], ["O", 0.8799, 0.5465, 0.86], ["Zn", 0.8167, 0.0087, 0.7705], ["O", 0.5164, 0.3151, 0.6929], ["Zn", 0.6773, 0.9047, 0.8274], ["Zn", 0.9761, 0.3087, 0.9414], ["Zn", 0.5123, 0.1477, 0.7147], ["O", 0.8386, 0.6628, 0.9629], ["O", 0.1568, 0.0012, 0.9137], ["O", 0.838, 0.5449, 0.7546], ["Zn", 0.9719, 0.9563, 0.7165], ["O", 0.8561, 0.3959, 0.8038], ["O", 0.0319, 0.1924, 0.9116], ["O", 0.9681, 0.1108, 0.741], ["O", 0.8262, 0.7797, 0.9079], ["O", 0.6771, 0.3396, 0.6387], ["Zn", 0.2491, 0.5937, 0.7211], ["Zn", 0.8987, 0.2408, 0.8167], ["Zn", 0.6605, 0.0137, 0.6632], ["Zn", 0.1188, 0.2535, 0.7147], ["O", 0.6643, 0.4405, 0.9124], ["O", 0.6639, 0.9754, 0.7417], ["O", 0.3999, 0.1053, 0.8224], ["Zn", 0.6627, 0.9994, 0.9465], ["O", 0.319, 0.6514, 0.9624], ["O", 0.0182, 0.0112, 0.9638], ["O", 0.7269, 0.0038, 0.9078], ["O", 0.8316, 0.1596, 0.6389], ["Zn", 0.8525, 0.1723, 0.8799], ["O", 0.7281, 0.067, 0.8008], ["O", 0.5682, 0.4042, 0.8443], ["O", 0.9985, 0.4964, 0.9634], ["Zn", 0.5023, 0.3481, 0.9404], ["Zn", 0.927, 0.6949, 0.8313], ["Zn", 0.8455, 0.1985, 0.7216], ["O", 0.1647, 0.8353, 0.641], ["O", 0.1118, 0.102, 0.6899], ["O", 0.8403, 0.9882, 0.8574], ["O", 0.5159, 0.8427, 0.6868], ["Zn", 0.8378, 0.3377, 0.668], ["O", 0.6712, 0.6841, 0.8567], ["O", 0.1979, 0.5398, 0.7904], ["O", 0.556, 0.1922, 0.7574], ["O", 0.5523, 0.6104, 0.6955], ["Zn", 0.4976, 0.662, 0.6577], ["O", 0.1523, 0.315, 0.9639], ["O", 0.2945, 0.8261, 0.8565], ["O", 0.4279, 0.4064, 0.7933], ["O", 0.3275, 0.1679, 0.9633], ["O", 0.3351, 0.665, 0.6385], ["Zn", 0.3853, 0.2277, 0.8504], ["Zn", 0.016, 0.1686, 0.659], ["Zn", 0.153, 0.8436, 0.8811], ["Zn", 0.9958, 0.8121, 0.9346], ["O", 0.3238, 0.9769, 0.7002], ["O", 0.1698, 0.3388, 0.6381], ["Zn", 0.5562, 0.0231, 0.7751], ["Zn", 0.0337, 0.031, 0.853], ["Zn", 0.3535, 0.0104, 0.9389], ["O", 0.8511, 0.5278, 0.6851], ["O", 0.4606, 0.0881, 0.9031], ["O", 0.8692, 0.3455, 0.9108], ["O", 0.8337, 0.6739, 0.6385], ["Ta", 0.6039, 0.7966, 0.7189], ["O", 0.9322, 0.3613, 0.7513], ["O", 0.5377, 0.6868, 0.9119], ["O", 0.6907, 0.1706, 0.6931], ["O", 0.506, 0.5114, 0.9636], ["O", 0.6637, 0.8378, 0.6375], ["O", 0.2194, 0.5384, 0.8985], ["O", 0.6726, 0.8374, 0.9652], ["Zn", 0.1995, 0.3537, 0.8868], ["O", 0.6545, 0.3296, 0.9645], ["O", 0.0038, 0.8161, 0.7365], ["Zn", 0.7331, 0.3664, 0.8395], ["Zn", 0.6631, 0.4952, 0.667], ["O", 0.2777, 0.4173, 0.7313], ["Zn", 0.1691, 0.664, 0.9411], ["Ta", 0.1546, 0.1539, 0.9347], ["O", 0.7914, 0.8874, 0.695], ["Zn", 0.0033, 0.6575, 0.6579], ["O", 0.3295, 0.1602, 0.6385], ["Ta", 0.0263, 0.5342, 0.7766], ["Zn", 0.2109, 0.0228, 0.6692], ["O", 0.1754, 0.8412, 0.9626], ["Zn", 0.7406, 0.3422, 0.7651], ["O", 0.6832, 0.1878, 0.8607], ["Zn", 0.3638, 0.5394, 0.9335], ["O", 0.4946, 0.0072, 0.6398], ["Zn", 0.6791, 0.6843, 0.9435], ["O", 0.9961, 0.9964, 0.6375], ["O", 0.5478, 0.8494, 0.8626], ["O", 0.0779, 0.8832, 0.8449], ["Zn", 0.412, 0.2056, 0.7855], ["O", 0.1305, 0.6566, 0.7435], ["Zn", 0.4337, 0.416, 0.7103], ["Zn", 0.2544, 0.8988, 0.8182], ["O", 0.3243, 0.3309, 0.9194], ["Zn", 0.4894, 0.0055, 0.8658], ["Zn", 0.1549, 0.4866, 0.6603], ["Zn", 0.3325, 0.8311, 0.6718], ["Ta", 0.8495, 0.7251, 0.7695], ["Zn", 0.0106, 0.501, 0.8839], ["O", 0.0618, 0.6904, 0.9103], ["O", 0.0069, 0.3325, 0.8541], ["Zn", 0.1827, 0.3611, 0.8321], ["Zn", 0.2287, 0.9038, 0.7447], ["O", 0.5177, 0.5059, 0.6388], ["O", 0.5511, 0.7267, 0.8047], ["Zn", 0.9661, 0.6209, 0.7179], ["O", 0.7424, 0.6218, 0.8045], ["Zn", 0.3476, 0.6772, 0.8669], ["Zn", 0.256, 0.3964, 0.774], ["Zn", 0.8226, 0.4712, 0.9409], ["O", 0.7076, 0.7298, 0.7473], ["O", 0.9931, 0.4891, 0.6374], ["Zn", 0.5032, 0.1908, 0.6581]]}, "definitions": "The barrier for holes is the channel's valence edge less the insulator's, and that for electrons is the insulator's conduction edge less the channel's. By our own rule, the glass's valence edge passes over one filled level for every 20 anions, which in oxides usually puts it 0.2 to 0.7 eV under the highest, and with nitrogen can put it further. Its conduction edge passes over up to as many empty levels that are spread over fewer than ten atoms.", "run_times": ["r²SCAN and HSE06 on the channel's crystal (8 atoms): 8 s on 16 vCPUs (Intel Xeon).", "melt, quench and vibrations of the glass with PET-MAD, 6 runs (131 atoms): 2,982 to 3,126 s each on 4 vCPUs (AMD EPYC).", "r²SCAN relaxation of the glass in the DFT code, 6 runs (131 atoms): 144 to 1,215 s each on 16 vCPUs (AMD EPYC, Intel Xeon).", "levels of the glass in the DFT code, once with HSE06 and twice with dielectric-dependent PBE0, 6 runs (131 atoms): 438 to 1,562 s each on 16 vCPUs (AMD EPYC, Intel Xeon).", "melt and quench of the insulator on the channel with PET-MAD, 10 runs (303 atoms): 1,312 to 2,355 s each on 16 vCPUs (AMD EPYC).", "r²SCAN relaxation of the stack in the DFT code, 10 runs (399 atoms): 223 to 503 s each on 16 vCPUs (AMD EPYC, Intel Xeon)."]}